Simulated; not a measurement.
{"formula": "RbCu2TaSe4", "space_group": "Ama2", "property": "second-order optical susceptibility", "method": {"name": "r²SCAN perturbation theory to third order, for the electrons at low frequency with the ions held, on the structure from r²SCAN+rVV10", "program": "The DFT code, with our own scripts for the figures over directions", "known_error": "In our tests on 17 crystals with gaps over 1.5 eV in r²SCAN, a main entry was typically 15% from the one measured with infrared light and at worst 3 times it, in NaNO₂, and small entries were far rougher."}, "notes": ["The response has local fields but no excitons, and keeps r²SCAN's own gap, which is about 1.9 eV on its k-mesh, though a mesh can miss the band edges.", "d is half of χ⁽²⁾, in Voigt's notation with x, y and z along a, b and c. Symmetry, and Kleinman's at low frequency, gives the entries that aren't listed, and all change sign in the inverted crystal.", "A powder's d is Kurtz and Perry's root mean square over orientations, which ignores phase matching. The largest d is a size, without its sign.", "Miller's ratio is the powder's d over the cube of the mean linear susceptibility.", "Copper's filled 3d levels lie too high in r²SCAN, which often makes the gap far too narrow, so the electrons' response may be several times too large.", "The values leave out spin–orbit coupling.", "The remaining notes are on the crystal's structure and ground state.", "r²SCAN+rVV10 puts Cu's and Ag's filled d levels too high, so such a compound's gap is typically 0.6 to 1.1 eV too narrow, and can close."], "values": {"powder_d_pm_per_V": 8.16, "largest_d_with_pump_and_harmonic_polarised_alike_pm_per_V": 11.5, "light_polarised_for_that_d": "at θ = 56° from z and φ = 0° from x", "d_pm_per_V": {"d31": 10.4, "d32": -8.67, "d33": -2.83}, "refractive_indices_for_light_polarised": {"along a": 2.303, "along b": 2.235, "along c": 2.457}, "miller_ratio_pm_per_V": 0.093}, "structure": {"cell": {"a": 7.672, "b": 19.143, "c": 5.663}, "sites": [["Rb", "4b", 0.25, 0.1829, 0], ["Cu", "4a", 0, 0, 0.2634], ["Cu", "4b", 0.25, 0.3944, 0.247], ["Ta", "4b", 0.25, 0.392, 0.7472], ["Se", "4b", 0.25, 0.291, 0.4957], ["Se", "4b", 0.25, 0.4971, 0.4994], ["Se", "8c", 0.0067, 0.1062, 0.4959]], "relaxed_in": "r²SCAN+rVV10", "starting_structure": "a measured one from the Crystallography Open Database"}, "ground_state": {"method": "r²SCAN+rVV10", "program": "dft", "energy_above_hull_meV_per_atom": 0, "magnetic_order": "none"}, "run_times": {"this_property": ["r²SCAN DFPT Raman tensors and χ⁽²⁾ with their ground state (16 atoms, 48 k-points, 180-point k-mesh for the density and further k-points of its own for the field's response): 4.6 min on 16 vCPUs (AMD EPYC)."]}}